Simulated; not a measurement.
{"formula": "Cs3LaNp2Se6", "space_group": "C2/m", "property": "band gap", "method": {"name": "HSE06, without phonons or spin–orbit coupling", "program": "dft", "known_error": "We have no test on such magnets, and in our tests on four magnetic dioxides of actinides HSE06 missed the measured gap by 0.3 eV on average."}, "notes": ["The least direct gap is taken within one spin.", "Spin–orbit coupling, which is left out, splits a partly filled f shell, and may change this gap markedly.", "Coordinates of k are in the reciprocal axes of the conventional cell.", "The remaining notes are on the crystal's structure and ground state.", "A partly filled 5f shell has several states in r²SCAN, and a calculation can end in one that is up to 0.1 eV per atom above the lowest, with another gap and another ranking of the magnetic orders.", "The ground state's moments on neptunium are the spins alone, without the orbital moments that spin–orbit coupling brings. The real moments on neptunium, and their order, may be quite different, or they may vanish.", "r²SCAN puts the filled 5f levels of neptunium too high and the empty ones too low, so the real gap may be much wider than r²SCAN's.", "r²SCAN+rVV10 can choose the wrong magnetic order, or give one to a crystal that really has none."], "caution": "Some of these results are doubtful; see the notes after them.", "values": {"band_gap_eV": 1.63, "gap_type": "indirect", "valence_top_at": "Γ", "conduction_bottom_at": "zone-boundary point k = (0, 1, 0)", "least_direct_gap_eV": 1.84, "least_direct_gap_at": "zone-boundary point k = (0, 1, 0)", "band_gap_with_spin_orbit_eV": null}, "structure": {"cell": {"a": 7.595, "b": 13.156, "c": 8.681, "beta": 106.96}, "sites": [["Cs", "2a", 0, 0, 0], ["Cs", "4g", 0, 0.3347, 0], ["La", "2d", 0, 0.5, 0.5], ["Np", "4h", 0, 0.1668, 0.5], ["Se", "4i", 0.2248, 0, 0.6902], ["Se", "8j", 0.233, 0.3307, 0.6909]], "relaxed_in": "r²SCAN+rVV10", "starting_structure": "a calculated one from the Alexandria database"}, "ground_state": {"method": "r²SCAN+rVV10", "program": "dft", "energy_above_hull_meV_per_atom": 1, "band_gap_eV": 0.77, "band_gap_with_spin_orbit_eV": 0.56, "magnetic_order": "ferromagnetic", "kind_of_order_is_decided_in_this_method": false}, "notes_on_the_results": {"notes": ["Both edges belong to the majority spin.", "HSE06's state is the lower of two that were found with the d or f orbitals filled differently, by 15 meV per atom.", "HSE06 with spin–orbit coupling isn't set up here for magnets. The change that the coupling makes in r²SCAN+rVV10 would leave a gap of 1.42 eV, but what it does to this partly filled shell there needn't hold in HSE06.", "The remaining notes are on the crystal's structure and ground state.", "The magnetic order is undecided, since the lowest states are too close to rank with confidence.", "The gap depends on the order: in r²SCAN+rVV10 and on the same k-points, another state, with opposed spins and no net moment, has a gap that is 0.12 eV wider."]}, "run_times": {"this_property": ["HSE06 single point with band energies, 2 runs (12 atoms, 3×3×3 k-mesh, bands at 8 k-points, spin-polarised): 12 to 16 min each on 16 vCPUs.", "PBEsol+U single point, 2 runs (12 atoms, 8 k-points, spin-polarised): 31 s to 4.8 min each on 4 vCPUs (Intel Xeon).", "PBEsol+U search for the lowest filling of the orbitals (12 atoms, 8 k-points, spin-polarised, light settings): 2.4 min on 4 vCPUs (Intel Xeon).", "Together these used 7.7 vCPU-hours."]}}